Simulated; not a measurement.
{"formula": "Cr2FeB2", "space_group": "Immm", "property": "electric field gradients and quadrupole couplings", "method": {"name": "r²SCAN", "program": "dft", "known_error": "In our tests on 74 crystals, none a known magnet or with a U, 83 quadrupole couplings lay typically 10% from the measured ones, but small ones can be far off, and in four salts with nearly degenerate d orbitals Fe's Mössbauer splittings were mostly 1.6 to 3 times too large."}, "notes": ["The gradients are for atoms at rest. Vzz is the tensor's principal value of largest size. A coupling is the size of eQVzz/h, for the isotope's tabulated quadrupole moment Q (Stone, IAEA, INDC(NDS)-0833, 2021).", "The gradients are those of the magnetic state, whose order, uneven filling of the orbitals or slight distortion can give a site a gradient or an asymmetry that the structure's symmetry forbids. Where it makes a site's atoms differ, the largest is given. An NQR line leaves out the hyperfine field of that order, which would split it.", "The remaining notes are on the crystal's structure and ground state.", "r²SCAN puts the magnetic metals Cr, Fe and Co too low in energy beside many of their compounds, so one that has been made can seem unstable, most of all where that element is among its competing phases.", "r²SCAN can give a metal moments that are too large, or that the real one lacks, and can choose the wrong order."], "caution": "Some of these results are doubtful; see the notes after them.", "structure": {"cell": {"a": 2.951, "b": 4.509, "c": 6.714}, "sites": [["Cr", "4i", 0, 0, 0.2951], ["Fe", "2b", 0, 0.5, 0.5], ["B", "4g", 0, 0.3075, 0]], "relaxed_in": "r²SCAN", "starting_structure": "a guess, made by putting other elements into another crystal's structure, and relaxing or resizing it with learned potentials"}, "values": {"sites": {"Cr": {"Vzz_1e21_V_per_m2": 0.2, "asymmetry": 0.35, "isotope": "53Cr", "quadrupole_coupling_size_MHz": 0.716, "highest_NQR_line_MHz": 0.365}, "Fe": {"Vzz_1e21_V_per_m2": -0.78, "asymmetry": 0.29}, "B": {"Vzz_1e21_V_per_m2": 0.26, "asymmetry": 0.1, "Vzz_axis": "along c", "isotope": "11B", "quadrupole_coupling_size_MHz": 0.253, "highest_NQR_line_MHz": 0.127}}}, "ground_state": {"method": "r²SCAN", "program": "dft", "energy_above_hull_meV_per_atom": 100, "magnetic_order": "antiferromagnetic"}, "notes_on_the_results": {"notes": ["By Löwdin's projections, B's p orbital along the axis of Vzz holds 0.95 electrons, and the two across it 0.90 each on average. These counts move charge from anions to cations, so they compare only between sites with like neighbours, and to about 0.03 electron. In our tests an imbalance of under 0.2 electron followed the gradient poorly.", "At Cr and Fe, a coarser mesh of k-points may change the gradient by up to a quarter, or by 0.04 × 10²¹ V/m² where it is small.", "The remaining notes are on the crystal's structure and ground state.", "Another structure of this formula, one built by analogy with a form of Mo₂FeB₂, in space group P4/mbm, lies 74 meV per atom below the crystal."]}, "run_times": {"this_property": ["r²SCAN single point with electric field gradients, 2 runs (10 atoms, spin-polarised): 45 s (2,016 k-points) and 58 s (4,320 k-points) on 16 vCPUs.", "r²SCAN single point (10 atoms, 972 k-points, spin-polarised): 17 s on 16 vCPUs (AMD EPYC).", "Together these used 32 vCPU-minutes."]}}